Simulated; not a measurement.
{"formula": "Nb3WMo", "space_group": "C2/m", "property": "Bader charges", "method": {"name": "r²SCAN, with Bader's analysis of the density", "program": "our DFT code", "known_error": "In our tests on over 100 crystals, our DFT code's and VASP's mean charges of an element differed by 0.01 e in the median, and by about 0.3 e at most, in perchlorates, where our DFT code's match a calculation with all the electrons."}, "notes": ["Sites are numbered by element in the order of the structure's list, and are given only where an element's atoms differ by 0.05 e or more.", "A Bader charge is not an oxidation state: in a salt it's usually smaller, and in an alloy it also counts how the atoms share the space.", "Our own script averages the atoms' charges, and gives any maximum of the density on a bond between two like atoms of a non-metal or metalloid to those atoms.", "Electrons between the atoms, as in an electride, count as an atom's unless the density has a maximum there.", "The values leave out spin–orbit coupling."], "values": {"mean_charges_e": {"Nb": 0.47, "W": -0.84, "Mo": -0.56}, "charges_of_unlike_sites_e": {"Nb1": 0.37, "Nb2": 0.57, "Nb3": 0.46}, "mean_basin_volumes_Å3": {"Nb": 15.6, "W": 20.0, "Mo": 18.2}}, "structure": {"cell": {"a": 13.386, "b": 4.554, "c": 5.629, "beta": 98.05}, "sites": [["Nb", "4i", 0.0045, 0, 0.2523], ["Nb", "4i", 0.2019, 0, 0.6501], ["Nb", "4i", 0.3954, 0, 0.048], ["W", "4i", 0.4029, 0, 0.5484], ["Mo", "4i", 0.1994, 0, 0.152]], "relaxed_in": "r²SCAN", "starting_structure": "a calculated one from the Open Quantum Materials Database"}, "ground_state": {"method": "r²SCAN", "program": "our DFT code", "energy_above_hull_meV_per_atom": 3, "magnetic_order": "none"}, "run_times": {"this_property": ["Our DFT code, r²SCAN single point with Bader charges (10 atoms, 576 k-points): 10 s on 16 vCPUs (AMD EPYC)."]}}